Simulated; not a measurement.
{"formula": "Cs3RbAu", "space_group": "Cmcm", "property": "electric field gradients and quadrupole couplings", "method": {"name": "r²SCAN+rVV10", "program": "dft", "known_error": "In our tests on 74 crystals, 83 quadrupole couplings of various elements lay typically 10% from the measured ones, and within 25% four times in five, though small ones can be far off."}, "notes": ["The gradients are for atoms at rest. Vzz is the tensor's principal value of largest size. A coupling is the size of eQVzz/h, for the isotope's tabulated quadrupole moment Q (Stone, IAEA, INDC(NDS)-0833, 2021). A site's number counts its element's sites in the structure's order. The gradients are calculated with harder PAW data than usual, which can change the gradients at elements other than Au by about a tenth.", "Spin–orbit coupling is left out, which can move the gradients at and beside Au. In our tests it moved some heavy elements' by next to nothing, and Bi's in Bi₂Se₃ by over half."], "caution": "Some of these results are doubtful; see the notes after them.", "structure": {"cell": {"a": 10.422, "b": 14.512, "c": 10.401}, "sites": [["Cs", "4c", 0, 0.2418, 0.25], ["Cs", "8e", 0.2322, 0, 0], ["Rb", "4c", 0, 0.7568, 0.25], ["Au", "4c", 0, 0.9954, 0.25]], "relaxed_in": "r²SCAN+rVV10", "starting_structure": "a calculated one from the Open Quantum Materials Database"}, "values": {"sites": {"Cs1": {"Vzz_1e21_V_per_m2": -1.76, "asymmetry": 0.27, "isotope": "133Cs", "quadrupole_coupling_size_MHz": 0.146, "highest_NQR_line_MHz": 0.031}, "Cs2": {"Vzz_1e21_V_per_m2": 1.93, "asymmetry": 0.18, "isotope": "133Cs", "quadrupole_coupling_size_MHz": 0.16, "highest_NQR_line_MHz": 0.034}, "Rb": {"Vzz_1e21_V_per_m2": -1.8, "asymmetry": 0.11, "isotope": "87Rb", "quadrupole_coupling_size_MHz": 5.8, "highest_NQR_line_MHz": 2.9}}}, "ground_state": {"method": "r²SCAN+rVV10", "program": "dft", "energy_above_hull_meV_per_atom": 28, "magnetic_order": "none"}, "notes_on_the_results": {"notes": ["By Löwdin's projections, Au's d orbitals hold 9.83 electrons, and dxy + dx²−y² − (dxz + dyz)/2 − dz² is −0.01, with z along the axis of Vzz. These counts move charge from anions to cations, so they compare only between sites with like neighbours, and to about 0.03 electron. A positive imbalance makes Vzz more positive, but uneven p orbitals, which aren't counted, often outweigh it.", "At Cs1, Cs2 and Rb, a coarser mesh of k-points may change the gradient by up to a quarter, or by 0.04 × 10²¹ V/m² where it is small.", "Where the asymmetry is near 1, Vzz's sign and axis say little."]}, "run_times": {"this_property": ["r²SCAN+rVV10 single point with electric field gradients, 2 runs (10 atoms, 800 eV cutoff): 2.0 min (216 k-points) and 4.8 min (512 k-points) on 16 vCPUs (Intel Xeon).", "r²SCAN+rVV10 single point (10 atoms, 128 k-points): 45 s on 16 vCPUs (Intel Xeon).", "Together these used 2.0 vCPU-hours."]}}